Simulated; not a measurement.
{"series": "the step X–H → bare X + H in a nearby bond, in a cell of charge −1 (X is the site's own atom), at the dangling bonds in a stack of HfO₂/SiO₂ on Si₀.₇₅Ge₀.₂₅(001)", "what_changes": "the site", "about": "These values are gathered from the members' own records, and the series may have further members that aren't given here. A pair of members is compared in the methods that have both. The methods disagree on it if two put it in opposite orders, each by more than any stated margin, and it's otherwise too close to tell if one is within that margin. Signs are counted likewise. A percentage is null where the mean size is within the margin. Agreement between methods doesn't show that they're right.", "quantities": [{"quantity": "the reverse barrier, in eV", "methods_and_checks": ["Plane-wave PAW DFT, with waves that fade out about a cutoff of 510 eV and end at 561, the one k-point (¼, ¼, ¼) and 0.01 eV of Gaussian smearing. A learned potential proposed each route, and r²SCAN and HSE06 each relaxed its ends and its elastic band, unless a member's note says otherwise. The other hybrids are single points on HSE06's path, and the other functionals on r²SCAN's. Each member has its own lowest route, so the partner atoms can differ, as well as what the series changes. A route has a start and an end. Each is this route's own local minimum, with the reactants or the products side by side, and their lowest form can lie well under it. Against 10 measured activation energies of H₂'s reaction with dangling bonds and of the H's loss, with zero-point terms, HSE06 was 0.35 eV off on average (16% of their size). That missed our marks, but beat predicting no change between like cases. The others' mean misses were: HISS 0.36 eV (17%), r²SCAN 0.39 eV (18%). At the Si and Ge of a channel, its barriers counted from H₂ in the gas were on average 0.33 eV too low (21%), and its energies to free an H atom 0.48 eV too high (18%). Some of the measured barriers count from H₂ dissolved in the oxide, which could move that first error by 0.1 eV (6%) either way. Those are all in Si, SiGe, SiC or SiO₂, and no other material's, passivant's or step's energy was checked. For HfO₂/SiO₂ on Si₀.₇₅Ge₀.₂₅(001), the HSE06 barrier for holes from amorphous HfO₂ into amorphous SiO₂, as a mean over its interfaces, is 0.54 eV (53%) under the median of 2 laboratories' measurements. "], "members": [{"member": "a dangling bond on Si, backed by one Ge, one O and one Si, at H102, 0.6 Å into the Si₀.₇₅Ge₀.₂₅ from interface 1, the upper (001) face of Si₀.₇₅Ge₀.₂₅ under SiO₂", "note": "In HSE06 and r²SCAN H290 ends on Si88 alone, and not midway in a bond.", "HSE06": 0.55, "HISS": 0.61, "r²SCAN": 0.5}, {"member": "a dangling bond on Si, backed by two Ge and one O, at H114, 0.4 Å into the Si₀.₇₅Ge₀.₂₅ from interface 4, the lower (001) face of Si₀.₇₅Ge₀.₂₅ under SiO₂", "note": "In HSE06 and r²SCAN H290 ends on Si1 alone, and not midway in a bond.", "HSE06": 0.65, "HISS": 0.84, "r²SCAN": 0.64}, {"member": "a dangling bond on Si, backed by two Ge and one Si, at H116, 0.6 Å into the Si₀.₇₅Ge₀.₂₅ from interface 4, the lower (001) face of Si₀.₇₅Ge₀.₂₅ under SiO₂", "note": "In HSE06 and r²SCAN H290 ends on Si24 alone, and not midway in a bond.", "HSE06": 0.49, "HISS": 0.61, "r²SCAN": 0.45}], "agreement": {"margin": 0.05, "all methods": {"on_each_member's_sign": {"agree": 3, "disagree": 0}, "on_each_pair's_order": {"agree": 2, "disagree": 0, "too_close_to_tell": 1}}, "HISS against HSE06": {"on_each_member's_sign": {"agree": 3, "disagree": 0}, "on_each_pair's_order": {"agree": 2, "disagree": 0, "too_close_to_tell": 1}, "mean_difference": 0.123, "mean_absolute_difference_as_percent_of_the_mean_size": 21.9, "mean_absolute_difference_in_changes_between_members_as_percent_of_their_mean_size": 81.2}, "r²SCAN against HSE06": {"on_each_member's_sign": {"agree": 3, "disagree": 0}, "on_each_pair's_order": {"agree": 2, "disagree": 0, "too_close_to_tell": 1}, "mean_difference": -0.0333, "mean_absolute_difference_as_percent_of_the_mean_size": 5.9, "mean_absolute_difference_in_changes_between_members_as_percent_of_their_mean_size": 25.0}}}, {"quantity": "the top's height over the separated reactants, with the site neutral, any molecule in the gas and any carrier at the band edge of Si₀.₇₅Ge₀.₂₅, in eV", "methods_and_checks": ["Plane-wave PAW DFT, with waves that fade out about a cutoff of 510 eV and end at 561, the one k-point (¼, ¼, ¼) and 0.01 eV of Gaussian smearing. A learned potential proposed each route, and r²SCAN and HSE06 each relaxed its ends and its elastic band, unless a member's note says otherwise. The other hybrids are single points on HSE06's path, and the other functionals on r²SCAN's. Each member has its own lowest route, so the partner atoms can differ, as well as what the series changes. A route has a start and an end. Each is this route's own local minimum, with the reactants or the products side by side, and their lowest form can lie well under it. Against 10 measured activation energies of H₂'s reaction with dangling bonds and of the H's loss, with zero-point terms, HSE06 was 0.35 eV off on average (16% of their size). That missed our marks, but beat predicting no change between like cases. The others' mean misses were: HISS 0.36 eV (17%), r²SCAN 0.39 eV (18%). At the Si and Ge of a channel, its barriers counted from H₂ in the gas were on average 0.33 eV too low (21%), and its energies to free an H atom 0.48 eV too high (18%). Some of the measured barriers count from H₂ dissolved in the oxide, which could move that first error by 0.1 eV (6%) either way. Those are all in Si, SiGe, SiC or SiO₂, and no other material's, passivant's or step's energy was checked. For HfO₂/SiO₂ on Si₀.₇₅Ge₀.₂₅(001), the HSE06 barrier for holes from amorphous HfO₂ into amorphous SiO₂, as a mean over its interfaces, is 0.54 eV (53%) under the median of 2 laboratories' measurements. "], "members": [{"member": "a dangling bond on Si, backed by one Ge, one O and one Si, at H102, 0.6 Å into the Si₀.₇₅Ge₀.₂₅ from interface 1, the upper (001) face of Si₀.₇₅Ge₀.₂₅ under SiO₂", "note": "In HSE06 and r²SCAN H290 ends on Si88 alone, and not midway in a bond.", "HSE06": 2.63, "HISS": 2.8, "r²SCAN": 2.59}, {"member": "a dangling bond on Si, backed by two Ge and one O, at H114, 0.4 Å into the Si₀.₇₅Ge₀.₂₅ from interface 4, the lower (001) face of Si₀.₇₅Ge₀.₂₅ under SiO₂", "note": "In HSE06 and r²SCAN H290 ends on Si1 alone, and not midway in a bond.", "HSE06": 2.41, "HISS": 2.64, "r²SCAN": 2.37}, {"member": "a dangling bond on Si, backed by two Ge and one Si, at H116, 0.6 Å into the Si₀.₇₅Ge₀.₂₅ from interface 4, the lower (001) face of Si₀.₇₅Ge₀.₂₅ under SiO₂", "note": "In HSE06 and r²SCAN H290 ends on Si24 alone, and not midway in a bond.", "HSE06": 2.6, "HISS": 2.88, "r²SCAN": 2.61}], "agreement": {"margin": 0.05, "all methods": {"on_each_member's_sign": {"agree": 3, "disagree": 0}, "on_each_pair's_order": {"agree": 2, "disagree": 0, "too_close_to_tell": 1}}, "HISS against HSE06": {"on_each_member's_sign": {"agree": 3, "disagree": 0}, "on_each_pair's_order": {"agree": 2, "disagree": 0, "too_close_to_tell": 1}, "mean_difference": 0.227, "mean_absolute_difference_as_percent_of_the_mean_size": 8.9, "mean_absolute_difference_in_changes_between_members_as_percent_of_their_mean_size": 50.0}, "r²SCAN against HSE06": {"on_each_member's_sign": {"agree": 3, "disagree": 0}, "on_each_pair's_order": {"agree": 2, "disagree": 0, "too_close_to_tell": 1}, "mean_difference": -0.0233, "mean_absolute_difference_as_percent_of_the_mean_size": 1.2, "mean_absolute_difference_in_changes_between_members_as_percent_of_their_mean_size": 22.7}}}]}